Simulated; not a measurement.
{"formula": "Na2Cu4S3", "space_group": "C2/m", "property": "point defect", "of": {"defect": "interstitial Cu"}, "method": {"name": "r²SCAN supercell at one k-point, searched from several starting structures in PBEsol, corrected for its size, and set against HSE06's band edges", "program": "VASP 6.6.1, with our DFT code for the band edges and the permittivity, and pydefect 0.10.1 for the correction"}, "notes": ["The remaining notes are on the crystal's structure and ground state.", "r²SCAN puts Cu's and Ag's filled d levels too high, so such a compound's gap is typically 0.6 to 1.1 eV too narrow, and can close."], "caution": "Some of these results are doubtful; see the notes after them.", "structure": {"cell": {"a": 15.959, "b": 3.798, "c": 10.198, "beta": 107.92}, "sites": [["Na", "4i", 0.1688, 0, 0.3423], ["Na", "4i", 0.3122, 0, 0.1573], ["Cu", "4i", 0.0896, 0, 0.0079], ["Cu", "4i", 0.0863, 0, 0.5869], ["Cu", "4i", 0.475, 0, 0.8676], ["Cu", "4i", 0.4843, 0, 0.6178], ["S", "4i", 0.0282, 0, 0.7722], ["S", "4i", 0.3355, 0, 0.8859], ["S", "4i", 0.3509, 0, 0.4554]], "relaxed_in": "r²SCAN", "starting_structure": "a measured one from the Crystallography Open Database"}, "values": {"host_band_gap_eV": 0.78, "stable_charges": [1, -1], "further_charges_may_be_stable": true, "transition_levels": [{"charges": "+1/-1", "above_valence_band_eV": 0.69, "below_conduction_band_eV": 0.09}], "formation_energy_with_fermi_level_at_valence_band_top_eV": {"+1": 0.62, "-1": 1.99}, "formation_energy_with_fermi_level_in_mid_gap_eV": 1.01, "growth_for_these_energies": {"favours_the_defect": "most", "chemical_potentials_from_elements_at_0_K_eV": {"Cu": 0.0}, "in_equilibrium_with": ["the phases into which the crystal would decompose, in its place", "elemental Cu"]}}, "ground_state": {"method": "r²SCAN", "program": "our DFT code", "energy_above_hull_meV_per_atom": 19, "magnetic_order": "none"}, "notes_on_the_results": {"notes": ["Charges from +3 to −1 were calculated, in a supercell of 54 atoms whose images lie 9.8 Å apart. There, at one mean-value k-point, away from Γ, VASP relaxed eleven defect structures with PBEsol, and then, with r²SCAN, the best at each charge that the defect held. A relaxation stops, often at its first step in the second functional, once it is predicted to gain under 4 meV more in the first or 8 meV in the second, and that gain is counted. One that runs out of steps may have up to 50 meV left. The size correction (after Kumagai and Oba) uses a static permittivity of 10.3 to 16.0 by axis, from our DFT code's perturbation theory with r²SCAN. That functional gives this crystal a direct gap of only 0.13 eV, so the permittivity is a rough one, from a coarse k-mesh that avoids the points of high symmetry.", "Aligned by the mean electrostatic potential, HSE06's valence-band top lies 0.61 eV below r²SCAN's, and its conduction-band bottom 0.03 eV above r²SCAN's, whose gap is 0.14 eV with the supercell's settings. Unless it is said below, a deep level stays put while those edges move, so its depth changes by that edge's shift.", "The level (+1/−1) is where those two charges cross, but the charge 0 may be stable between them, since not every starting structure settled in the search for a distortion that traps its electron. The charge of −1 may not be stable at all, since the state at a charge of 0 may lie lower.", "At a charge of +1, it has 4 S at 2.34 to 2.52 Å, 1 Cu at 2.51 Å and 2 Na at 2.67 Å. At a charge of −1, it has 4 S at 2.31 to 2.49 Å, 1 Cu at 2.49 Å and 2 Na at 2.68 Å.", "These energies put the crystal 19 meV per atom above its competing phases of other formulas, which is within the functional's error, so it is taken as level with them, which narrows the chemical potentials' range or fixes them.", "Where Cu has a partly filled d or f shell, its levels are less sure, since r²SCAN misplaces such a shell. Not every starting structure settled in the search for a distortion that traps an electron at a charge of +1, so a lower state at a charge of 0 may have been missed.", "These further numbers aren't settled. With a calculated band mass of 0.39 free-electron masses, a hydrogen-like model would bind the electron at a charge of 0 by roughly 0.029 eV.", "The level (+1/−1) lies so near the conduction-band bottom that the charge −1 may not be stable. Only its likeliest places were calculated, so a lower one may have been missed. Only the nearest neighbours are listed, so longer bonds may be left out."], "on_the_method": {"known_error": "This sort of defect wasn't checked systematically, but donors' levels deeper than 0.1 eV were 0.4 eV from measured ones on average, and anion vacancies' 0.6 eV; formation energies were 0.5 eV off for Schottky and Frenkel pairs, nearly all in halides, and a like calculation of neutral oxygen vacancies was 0.8 eV off."}}, "run_times": {"this_property": ["Our DFT code, r²SCAN single point (18 atoms, 36 k-points): 15 s on 4 vCPUs (AMD EPYC).", "Our DFT code, HSE06 single point, 2 runs (18 atoms, 60 k-points): 3.0 to 3.8 min each on 16 vCPUs (AMD EPYC).", "Our DFT code, HSE06 single point with band energies (18 atoms, 60 k-points, bands at 5 k-points): 6.9 min on 16 vCPUs (AMD EPYC).", "Our DFT code, r²SCAN single point with band energies (18 atoms, 60 k-points, bands at 4 k-points): 18 s on 4 vCPUs (AMD EPYC).", "Our DFT code, r²SCAN DFPT permittivity and Born charges with their ground state (18 atoms, 36 k-points): 5.8 min on 16 vCPUs (AMD EPYC).", "Our DFT code, r²SCAN DFPT Γ-point phonons with their ground state (18 atoms, 36 k-points): 30 min on 16 vCPUs (AMD EPYC).", "pydefect, finite-size charge corrections, 11 runs: 2 to 3 s each on 4 vCPUs (AMD EPYC), summing to 25 s.", "Its runs, timed or not, include those on the perfect crystal, and any on an element, but not those behind its hull of competing phases."]}}